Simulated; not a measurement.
{"material": "amorphous SiO₂/largely crystalline HfO₂ with an oxide layer of 50% Ce and 50% Cs, at 3.6×10¹⁴ cations/cm²", "family": "thinner and thicker dipole layers between amorphous silica and largely crystalline hafnia", "design": {"dopant": "Ce", "codopant": "Cs", "share": 50, "cations": 4}, "added_cations_1e14_per_cm2": {"Ce": 1.81, "Cs": 1.81}, "method": "Learned potentials made this structure. NEP89 quenched the two films, and PET-MAD relaxed them, and then, with every mass set to 25 u, melted the middle of the stack at 5000 K, held it at 3200 K for 4.5 ps, cooled it to 1400 K in 9 ps and then to 100 K, and relaxed it. r²SCAN at 500 eV (PAW, Γ point, dipole correction) then relaxed it for up to 12 steps, towards 0.12 eV/Å. Atoms tagged 0 stayed where the potentials put them, and those tagged 2 moved as one body. The undoped stacks' and crystalline oxides' values were calculated beforehand in the DFT code, with the same PAW files. A threshold shift is the vacuum step of a blank, which is the same stack with a layer of HfO₂, less this stack's. The blank's layer has as many cations as this one. What HSE06 adds to the blank is taken from a blank with eight. No cell was tested for whether bonds still join the silica to the hafnia.", "check_against_measurements": "At this dose the method failed its check. With La, Al and Y, mean shifts from the blank were 0.165 V off, where predicting no shift gives 0.166, though the three came out in the measured order. From the stack with no layer, which wasn't the check's zero, they were 0.05 V off. The measured values were interpolated or scaled from other doses, and the other elements and quantities are unchecked at this one. No measured shift was compared for Ce. No measured shift was compared for Cs.", "limits": "There is no silicon channel, gate metal or fixed charge, and the layer was put at the interface by hand. The potentials have no explicit long-range electrostatics. PET-MAD's energies favour large dipoles more than r²SCAN's do, so it probably exaggerates differences between layers. The slab's free faces can set its gap. The melt's height is fixed by an assumed volume for each oxide, which the added thickness mostly repeats.", "note": "This is one small glass. Its step scatters from glass to glass by 0.6 to 1.2 V, depending on the layer, so only the mean of many is a prediction. A state's shares are as the DFT code divides it among the atoms, and another division would give other shares.", "zero_of_the_shifts": "The blank only adds HfO₂ to HfO₂, which should shift nothing, yet its vacuum step lies 0.21 ± 0.05 V from that of the stack with no layer, for an unknown cause. So the zero of these shifts is unsure by about that much, and those from the blank were mostly more negative than the measured ones.", "threshold_shift_of_all_cells_V": {"mean": -0.886, "standard_error": 0.075, "cells": 119, "mean_from_the_stack_with_no_layer": -0.658}, "r2SCAN": {"vacuum_step_hafnia_less_silica_eV": 0.152, "slab_gap_eV": 0.467, "highest_filled_state_shares": {"Si": 0.0, "O": 0.95, "Hf": 0.05, "Cs": 0.0, "Ce": 0.0}, "lowest_empty_state_shares": {"Si": 0.0, "O": 0.04, "Hf": 0.0, "Cs": 0.0, "Ce": 0.96}, "threshold_shift_V": -1.384, "largest_force_left_eV_per_angstrom": 0.205, "dopants": {"Ce": {"effective_coordination_number": 4.87, "oxygen_bond_angstrom": 2.256, "share_of_its_oxygens_on_Si": 0.6, "share_of_its_oxygens_on_Hf": 0.5}, "Cs": {"effective_coordination_number": 7.11, "oxygen_bond_angstrom": 3.254, "share_of_its_oxygens_on_Si": 0.78, "share_of_its_oxygens_on_Hf": 0.56}}, "Si_O_Si_bridges": 42, "oxygens_on_one_Si": 12, "O_O_bonds": 0}, "structure_from_the_learned_potentials": {"cell_angstrom": [10.5, 10.5, 29.0], "elements": "Si Si O O Si O Si O Si Si O O O O O O Si O O Si O O Si O O O O O Si O O O O Si O O Si Si O O Si O Si Si O O Si Si O O O O O O Si O O O O O O O Si O O Si O Si Si O O Si O O O Hf Hf O Hf Hf O Hf Hf O O O O O O Hf O O O O O O O O O Hf Hf O O O Hf Hf O O O Hf O O O O Hf O Hf O O Hf Hf O Hf Hf Hf Hf O O O O O Hf O Hf O O O O O Hf O O O Hf O O Cs O O Cs O Ce Ce", "tags": "101011110001111000100001101100000001100111100011101010011100011000010001112212221112122122111221222121121112122221211122121121211122221121211122111111111", "positions_angstrom": [[0.767, 4.168, 12.074], [3.743, 7.962, 6.471], [0.813, 0.152, 13.1], [6.683, 7.696, 8.366], [9.061, 6.39, 12.106], [1.257, 7.808, 9.818], [9.631, 7.72, 16.37], [2.73, 5.636, 9.541], [7.82, 4.75, 7.524], [2.595, 2.684, 7.8], [5.491, 1.182, 6.637], [2.437, 1.729, 14.54], [4.92, 5.344, 12.704], [2.329, 4.675, 12.207], [5.352, 0.113, 11.281], [7.615, 5.301, 9.042], [2.109, 6.927, 8.78], [10.08, 1.79, 8.636], [6.105, 6.843, 10.768], [6.416, 6.373, 9.25], [4.412, 10.348, 8.599], [3.906, 3.559, 8.119], [4.159, 0.345, 7.063], [8.72, 0.289, 12.586], [7.017, 9.665, 9.812], [9.396, 4.462, 7.36], [4.143, 2.82, 12.882], [4.956, 1.52, 15.09], [6.806, 7.455, 6.754], [1.114, 6.364, 7.648], [6.284, 1.548, 9.133], [2.072, 2.208, 9.236], [2.573, 7.153, 5.618], [4.028, 4.717, 9.24], [5.128, 5.672, 8.587], [0.6, 2.902, 13.055], [10.145, 8.04, 9.873], [6.64, 1.864, 7.568], [7.368, 5.939, 6.498], [7.653, 5.503, 12.27], [0.957, 1.567, 13.948], [10.379, 1.53, 15.108], [10.185, 0.043, 11.922], [9.496, 8.738, 6.826], [3.752, 9.564, 6.17], [1.523, 3.654, 7.127], [3.855, 2.502, 14.478], [0.567, 2.239, 9.822], [4.425, 4.004, 10.624], [0.493, 5.216, 5.431], [8.75, 7.783, 12.804], [6.892, 3.44, 7.291], [10.281, 5.374, 12.554], [9.544, 8.254, 8.387], [1.056, 6.641, 6.056], [9.397, 6.762, 10.535], [9.943, 9.282, 10.904], [0.367, 3.694, 10.559], [3.296, 7.754, 8.035], [2.926, 1.389, 6.909], [8.011, 1.134, 7.17], [0.254, 1.175, 10.943], [3.888, 4.216, 12.138], [10.473, 7.84, 5.873], [5.292, 7.533, 6.138], [9.605, 1.288, 7.142], [10.063, 10.273, 6.761], [5.666, 0.115, 9.694], [0.107, 3.94, 6.423], [7.954, 8.522, 6.284], [10.096, 2.412, 6.034], [6.194, 6.265, 12.318], [5.938, 2.32, 19.914], [5.733, 9.261, 19.848], [1.918, 4.034, 21.752], [8.638, 0.533, 23.134], [5.051, 10.416, 16.283], [4.636, 7.539, 21.559], [3.391, 0.535, 23.144], [6.052, 2.285, 22.034], [5.446, 5.68, 19.794], [7.19, 2.559, 18.196], [7.47, 9.455, 18.328], [9.889, 4.037, 21.548], [7.392, 4.538, 17.636], [9.888, 0.536, 21.552], [4.687, 2.288, 23.51], [8.232, 7.874, 17.229], [4.637, 0.539, 21.556], [0.805, 5.785, 22.034], [0.788, 9.471, 19.868], [2.583, 4.454, 18.63], [5.15, 3.235, 17.752], [9.886, 7.536, 21.549], [1.917, 7.537, 21.754], [3.779, 0.059, 17.758], [9.935, 2.288, 23.508], [7.495, 9.286, 23.558], [7.494, 5.781, 23.563], [4.895, 7.438, 19.065], [6.052, 9.285, 22.036], [8.646, 2.123, 19.338], [3.375, 2.098, 19.758], [2.244, 2.286, 23.569], [1.116, 7.653, 19.197], [4.67, 0.694, 19.418], [6.893, 5.285, 15.186], [2.246, 9.286, 23.568], [10.243, 4.133, 17.406], [3.39, 7.535, 23.146], [7.167, 0.535, 21.742], [4.637, 4.043, 21.558], [1.917, 0.535, 21.756], [9.122, 0.087, 17.594], [0.804, 2.285, 22.038], [0.691, 2.172, 19.875], [4.248, 3.831, 19.49], [0.609, 5.843, 19.902], [9.936, 9.282, 23.508], [8.641, 7.532, 23.135], [9.886, 0.561, 19.52], [7.494, 2.283, 23.557], [5.412, 4.598, 16.346], [8.884, 0.36, 15.681], [0.803, 9.284, 22.037], [8.703, 4.463, 16.211], [7.167, 4.035, 21.744], [7.056, 9.957, 15.573], [3.91, 3.968, 15.163], [0.408, 7.664, 17.376], [7.164, 7.533, 21.75], [3.39, 4.035, 23.145], [9.936, 5.783, 23.505], [8.64, 4.033, 23.133], [8.051, 2.412, 16.221], [8.518, 9.59, 19.891], [4.687, 5.786, 23.52], [9.489, 6.286, 15.618], [2.244, 5.786, 23.565], [0.74, 4.009, 19.076], [3.007, 7.629, 18.888], [6.329, 0.667, 17.907], [4.689, 9.288, 23.514], [6.05, 5.783, 22.041], [9.741, 9.027, 15.407], [6.116, 7.608, 13.18], [7.156, 2.682, 11.868], [4.906, 6.303, 17.02], [5.788, 8.538, 17.531], [2.251, 6.971, 14.944], [4.653, 8.782, 15.225], [7.192, 9.268, 11.878], [6.385, 7.643, 15.558]]}, "structure_after_r2SCAN": {"cell_angstrom": [10.5, 10.5, 29.0], "elements": "Si Si O O Si O Si O Si Si O O O O O O Si O O Si O O Si O O O O O Si O O O O Si O O Si Si O O Si O Si Si O O Si Si O O O O O O Si O O O O O O O Si O O Si O Si Si O O Si O O O Hf Hf O Hf Hf O Hf Hf O O O O O O Hf O O O O O O O O O Hf Hf O O O Hf Hf O O O Hf O O O O Hf O Hf O O Hf Hf O Hf Hf Hf Hf O O O O O Hf O Hf O O O O O Hf O O O Hf O O Cs O O Cs O Ce Ce", "tags": "101011110001111000100001101100000001100111100011101010011100011000010001112212221112122122111221222121121112122221211122121121211122221121211122111111111", "positions_angstrom": [[0.681, 4.194, 12.068], [3.743, 7.962, 6.471], [0.501, 0.181, 13.18], [6.683, 7.696, 8.366], [8.987, 6.411, 12.077], [1.248, 7.788, 9.822], [9.23, 7.925, 16.622], [2.729, 5.635, 9.524], [7.82, 4.75, 7.524], [2.595, 2.684, 7.8], [5.491, 1.182, 6.637], [2.086, 1.733, 14.635], [4.878, 5.284, 12.714], [2.238, 4.694, 12.201], [5.314, 0.137, 11.293], [7.615, 5.301, 9.042], [2.109, 6.927, 8.78], [10.08, 1.79, 8.636], [6.092, 6.822, 10.791], [6.416, 6.373, 9.25], [4.412, 10.348, 8.599], [3.906, 3.559, 8.119], [4.159, 0.345, 7.063], [8.545, 0.362, 12.268], [6.92, 9.624, 9.806], [9.396, 4.462, 7.36], [3.894, 2.802, 12.954], [4.616, 1.644, 15.257], [6.806, 7.455, 6.754], [1.114, 6.364, 7.648], [6.284, 1.548, 9.133], [2.072, 2.208, 9.236], [2.573, 7.153, 5.618], [4.028, 4.717, 9.24], [5.128, 5.672, 8.587], [0.416, 2.944, 13.05], [10.137, 8.033, 9.873], [6.64, 1.864, 7.568], [7.368, 5.939, 6.498], [7.602, 5.506, 12.303], [0.61, 1.612, 13.991], [9.917, 1.663, 15.044], [10.078, 0.082, 11.837], [9.496, 8.738, 6.826], [3.752, 9.564, 6.17], [1.523, 3.654, 7.127], [3.487, 2.54, 14.541], [0.568, 2.244, 9.824], [4.343, 3.979, 10.639], [0.493, 5.216, 5.431], [8.656, 7.829, 12.729], [6.892, 3.44, 7.291], [10.223, 5.429, 12.536], [9.544, 8.254, 8.387], [1.056, 6.641, 6.056], [9.348, 6.77, 10.51], [9.973, 9.285, 10.871], [0.329, 3.7, 10.544], [3.296, 7.754, 8.035], [2.926, 1.389, 6.909], [8.011, 1.134, 7.17], [0.363, 1.151, 10.941], [3.788, 4.201, 12.151], [10.473, 7.84, 5.873], [5.292, 7.533, 6.138], [9.605, 1.288, 7.142], [10.063, 10.273, 6.761], [5.636, 0.15, 9.706], [0.107, 3.94, 6.423], [7.954, 8.522, 6.284], [10.096, 2.412, 6.034], [6.132, 6.258, 12.373], [5.554, 2.643, 20.151], [5.35, 9.635, 20.149], [1.54, 4.357, 22.017], [8.26, 0.856, 23.398], [4.711, 10.597, 16.55], [4.258, 7.861, 21.823], [3.013, 0.858, 23.408], [5.674, 2.607, 22.298], [5.021, 6.023, 19.995], [6.787, 2.821, 18.458], [7.064, 9.664, 18.576], [9.51, 4.36, 21.812], [7.017, 4.764, 17.787], [9.509, 0.859, 21.816], [4.309, 2.611, 23.774], [7.842, 8.081, 17.489], [4.259, 0.862, 21.82], [0.426, 6.108, 22.298], [0.403, 9.77, 20.125], [2.167, 4.75, 18.906], [4.743, 3.545, 17.954], [9.508, 7.859, 21.813], [1.539, 7.86, 22.018], [3.432, 0.274, 18.014], [9.557, 2.61, 23.772], [7.117, 9.609, 23.822], [7.116, 6.104, 23.827], [4.442, 7.846, 19.591], [5.674, 9.608, 22.3], [8.271, 2.413, 19.555], [2.999, 2.419, 20.002], [1.866, 2.608, 23.834], [0.697, 7.94, 19.463], [4.275, 1.018, 19.678], [6.651, 5.13, 15.194], [1.867, 9.608, 23.833], [9.903, 4.343, 17.65], [3.011, 7.858, 23.41], [6.788, 0.858, 22.007], [4.259, 4.365, 21.823], [1.539, 0.858, 22.02], [8.82, 0.285, 17.88], [0.426, 2.608, 22.302], [0.31, 2.454, 20.135], [3.858, 4.153, 19.709], [0.218, 6.145, 20.171], [9.558, 9.604, 23.773], [8.263, 7.854, 23.399], [9.501, 0.84, 19.795], [7.116, 2.605, 23.821], [5.083, 4.606, 16.302], [8.543, 0.568, 16.006], [0.425, 9.607, 22.301], [8.368, 4.621, 16.429], [6.789, 4.358, 22.008], [6.728, 10.154, 15.98], [3.515, 4.015, 15.187], [0.004, 7.873, 17.632], [6.786, 7.856, 22.014], [3.011, 4.358, 23.409], [9.558, 6.105, 23.77], [8.262, 4.355, 23.397], [7.701, 2.563, 16.479], [8.1, 9.876, 20.136], [4.308, 6.109, 23.784], [9.029, 6.505, 15.85], [1.866, 6.108, 23.829], [0.329, 4.294, 19.366], [2.593, 7.897, 19.124], [5.947, 0.912, 18.168], [4.31, 9.61, 23.779], [5.672, 6.106, 22.306], [9.343, 9.219, 15.642], [6.019, 7.586, 13.266], [6.984, 2.668, 12.993], [4.555, 6.411, 16.535], [5.366, 8.595, 17.874], [1.888, 7.105, 15.235], [4.405, 8.997, 15.398], [7.066, 9.264, 11.874], [6.036, 7.751, 15.771]]}, "run_times": ["melt and quench of 2 cells with the learned potential PET-MAD, 64 runs (153 atoms): 3,071 to 5,132 s each on 4 vCPUs (AMD EPYC, Intel Xeon).", "r²SCAN relaxation, 125 runs (153 atoms): 310 to 4,930 s each on 16 vCPUs (AMD EPYC, Intel Xeon).", "HSE06 single point, 4 runs (153 atoms): 398 to 984 s each on 16 vCPUs (AMD EPYC, Intel Xeon).", "r²SCAN relaxation, with no result as it passed its time limit: 21,604 s on 16 vCPUs (AMD EPYC)."]}